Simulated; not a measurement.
{"formula": "CdCr2O4", "space_group": "Fd-3m", "property": "relaxed structure and ground state", "method": {"name": "vdW-DF3-opt2", "program": "VASP 6.6.1", "in_general": "The crystal is relaxed with density functional theory in VASP, a plane-wave PAW code, using vdW-DF3-opt2, a nonlocal van der Waals functional, with spin. DFT starts from a learned potential's guess (PET-MAD or PET-OMat) where that lies near the starting structure, and from the starting structure too where the guess goes far. A few collinear magnetic orders are tried wherever a moment survives, and the relaxation keeps the starting symmetry unless such an order lowers it. All this is at 0 K, for perfectly ordered crystals, without zero-point energy, spin–orbit coupling or a Hubbard U. VASP gives the energies, forces and stresses, and our own optimiser moves the atoms and the cell, with the stress corrected for the finite cutoff.", "caveats": ["This functional's exchange is a GGA's, which makes a magnetic insulator's gap far too narrow, or closes it. In our test rev-vdW-DF2 gave NiCl₂ 1.0 eV, where HSE06 gave 4.2."]}, "notes": ["This functional's exchange is a GGA's, which makes a magnetic insulator's gap far too narrow, or closes it. In our test rev-vdW-DF2 gave NiCl₂ 1.0 eV, where HSE06 gave 4.2."], "values": {"volume_Å3_per_atom": 11.38, "density_g_per_cm3": 5.85, "formation_energy_eV_per_atom": -1.887, "band_gap_eV": 1.24, "least_direct_gap_eV": 1.4, "magnetic_order": "antiferromagnetic", "net_spin_moment_μB_per_formula_unit": 0.0, "largest_atomic_spin_moment_μB": 2.36}, "structure": {"origin_choice": 2, "cell": {"a": 8.605}, "sites": [["Cd", "8a", 0.125, 0.125, 0.125], ["Cr", "16d", 0.5, 0.5, 0.5], ["O", "32e", 0.2687, 0.2687, 0.2687]], "relaxed_in": "vdW-DF3-opt2", "starting_structure": "a measured one from the Crystallography Open Database", "before_relaxation": {"space_group": "Fd-3m", "origin_choice": 2, "cell": {"a": 8.596}, "sites": [["Cd", "8a", 0.125, 0.125, 0.125], ["Cr", "16d", 0.5, 0.5, 0.5], ["O", "32e", 0.2646, 0.2646, 0.2646]]}}, "measured": ["Measured at an unlisted temperature: a = 8.596 Å (Raccah et al., Journal of Applied Physics, 1966; COD 9012052). The relaxed volume is 0.3% larger. In the measured cell, the relaxed fractional coordinates put every atom within 0.07 Å of its measured place."], "notes_on_the_results": {"notes": ["Relaxed CdCr₂O₄: space group Fd-3m, 14 atoms in the primitive cell, 11.38 Å³ per atom, 5.85 g/cm³", "Neighbours: Cd has 4 O at 2.14 Å [CdO₄ tetrahedron]. Cr has 6 O at 2.00 Å [CrO₆ octahedron, angles 80 to 100°]. O has 3 Cr at 2.00 Å and 1 Cd at 2.14 Å. The shortest Cr–Cr distance is 3.04 Å, Cd–Cr 3.57 Å and Cd–Cd 3.73 Å.", "Formation energy: −1.887 eV per atom, from hcp Cd (space group P6_3/mmc), antiferromagnetic bcc Cr (space group Im-3m) and O₂ molecules.", "Magnetism: antiferromagnetic, with no net moment. Spins are opposed in 2/3 of the Cr–Cr pairs at 3.04 Å. The spins form (210) layers 1.0 Å apart, two up and two down. The moments within atomic spheres, whose radii are about 0.4 of each atom's shortest bond and so grow with it, are Cr ±2.36 μB.", "This is the lowest state found from six collinear starts. On the structure relaxed from parallel spins, rougher runs with fewer k-points give the states these energies in meV per Cr, by the share of Cr–Cr pairs that are opposed: this order (2/3 at 3.05 Å and 1/3 at 5.28 Å), −14.8; 2/3 at 3.05 Å and 2/3 at 5.28 Å, −9.3; 1/3 at 3.05 Å and 2/3 at 5.28 Å, −9.0; half at 3.05 Å and half at 5.28 Å, −7.3; parallel, 0. With each relaxed and with the full k-points, this state lies 18.2 meV per Cr below parallel spins. The list leaves out the state without moments, which lies at +1423.", "This order strains the crystal by up to 0.6% and shifts atoms by up to 0.02 Å, which is averaged out in the structure above.", "Band gap (vdW-DF3-opt2): 1.24 eV, indirect. The least direct gap is 1.40 eV. That is in the zone of the magnetic cell, which is twice as large as the crystal's primitive cell and folds its bands."]}, "run_times": {"this_calculation": ["VASP, vdW-DF3-opt2 single point, 7 runs (14 atoms): from 29 s (4×4×4 k-mesh, light settings) to 3.0 min (3×3×3 k-mesh, spin-polarised, light settings) on 16 vCPUs, summing to 9.8 min.", "VASP, vdW-DF3-opt2 single point, 3 runs (28 atoms, spin-polarised): from 3.9 min (32 k-points, light settings) to 6.1 min (64 k-points) on 32 vCPUs (AMD EPYC), summing to 14 min.", "The learned potential PET-OMat, finite-difference Hessian to precondition DFT's relaxation, 3 runs: from 7 s (14 atoms) to 9 s (28 atoms) on 4 vCPUs (Intel Xeon), summing to 25 s.", "VASP, vdW-DF3-opt2 relaxation, 2 runs (14 atoms, spin-polarised): 3.5 min (3×3×3 k-mesh, 4 steps) and 3.9 min (4×4×4 k-mesh, 3 steps) on 16 vCPUs (AMD EPYC).", "VASP, vdW-DF3-opt2 relaxation (28 atoms, 3×3×3 k-mesh, spin-polarised, 4 steps): 6.5 min on 32 vCPUs (Intel Xeon).", "VASP, vdW-DF3-opt2 single point with band energies (28 atoms, 64 k-points, bands at 98 k-points, spin-polarised): 52 min on 32 vCPUs (AMD EPYC).", "Together these used 43 vCPU-hours."]}}